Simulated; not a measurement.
{"property": "binding of a point defect to a dislocation", "host": "C", "host_structure": "diamond-cubic", "dislocation": "30° Shockley partial", "burgers_vector": "1/6⟨112⟩, 1.45 Å long", "line": "⟨110⟩", "glide_plane": "{111}", "form": "glide set, with its core atoms paired along the line", "defect": "Al in place of C", "series": ["Substitutes for C, and its vacancy, at the 30° Shockley partial in diamond, by defect", "Al in place of C at the dislocations of diamond, by dislocation", "Substitutional Al at the 30° Shockley partial in diamond-cubic elements, by host"], "definition": "The defect's energy in the perfect crystal less that at its best place found at the core, each over the same cell without it, so that a positive value means attraction. The defect is defined by the atoms added and removed, and may take any shape. The main value has the Fermi level at the middle of each method's own gap, and on each side the charge that HSE06 makes stable there, among those found. The cores' own bands keep their filling.", "cell": "A periodic cell of 576 atoms, 10.1 Å long along the line, has two straight dislocations of opposite sign, joined by a ribbon of intrinsic stacking fault. Each lies 11 Å from the nearest other, and the cell was strained to cancel its mean stress, except along the line. One dislocation takes the defect.", "method": "Plane-wave PAW DFT in our DFT code, at 0 K, with no vibrations or spin–orbit coupling. Every run has a cutoff of 330 eV (the middle of its fade, and below the program's default for many elements) and Gaussian smearing of 0.01 eV. r²SCAN relaxed the structures, at its own lattice. The values in HSE06 and a dielectric-dependent r²SCAN hybrid (17.3% exact exchange, which is 1/ε∞ in r²SCAN) are single points on those. Each supercell's energy follows our DFT code's search for lower electronic states, magnetic ones included. The reference is a perfect supercell of 576 atoms with the same length along the line. Forces are under 0.02 eV/Å, at the k-point (¼, ¼, ¼). Charged cells have Kumagai and Oba's correction, with r²SCAN's static permittivity (a mean of 5.8), and the two cells are aligned by the potential at the atoms farthest from the cores. A charge counts only where our own test finds its carriers bound to the defect, and not spread through the cell or along a core. A carrier that only a hybrid's own relaxation would trap is missed.", "search": "At the core the learned potential PET-MAD made 79 relaxations, from unlike sites and from random leaps. At each charge of the main search another learned potential relaxed 56 starts. DFT relaxed 12 structures: the lowest of those and some sites picked for their strain or bonding, and at other charges its own lowest and some with a bond opened. The perfect crystal was searched likewise, with 7 in DFT.", "known_errors": "This kind of calculation missed its small check against measurements. In Si, r²SCAN binds neutral O 44% and neutral B 90% more strongly than measured, and neutral Au 53% more weakly, though measurements average over sites. A weaker check of sites, mostly against images of nitride alloys, passed with 9 of 10: in eight cases in GaN, AlN and diamond (four from one experiment) r²SCAN puts the solute on the observed side of the core, as its size alone would, and in GaN it picks the dislocation that gathers more Al, but not the one that gathers more Mg. Binding energies in other hosts, and the charge levels, are unchecked. In 15 repeats, a cell with 1.8 times the atoms changed r²SCAN's binding by 0.025 eV (3%) on average, and by up to 0.08 eV (20%) for a charged dopant in GaAs. In 5, a longer line changed it by 0.016 eV (1%) on average. In 29 random cases, two searches from different seeds, one twice as wide and neither with exchanges of atoms, gave main values within 0.05 eV in 25. For a vacancy and an interstitial in SiC they differed by 0.6 and 0.7 eV (19 and 66%). In 6 cases the energy at some charge differed by over 0.1 eV, so the other charges and the levels are less sure. On 67 bindings in 14 semiconductors, r²SCAN in VASP differed by 0.024 eV (2%) on average, and at most by 0.18 eV (43%), for Cu in InP. That leaves out five in which VASP ended in another spin state, and those in which it gave no value. In 58 tests of r²SCAN, PBEsol and RPBE on small cells, these settings gave forces within 0.5% of those at 600 eV with the default cores.", "charge": {"at_the_core": -1, "in_the_perfect_crystal": -1}, "binding_energy_eV": {"r²SCAN": 2.35, "HSE06": 2.38, "dielectric-dependent r²SCAN hybrid": 2.41}, "agreement": "All find attraction. They span 0.06 eV, or 3% of their mean size.", "by_charge": {"+3": {"r²SCAN at the core": "not calculated", "r²SCAN in the perfect crystal": "leaves holes in a band"}, "+2": {"r²SCAN at the core": "not calculated", "r²SCAN in the perfect crystal": "leaves holes in a band"}, "+1": {"r²SCAN at the core": "5 C at 1.80–2.14 Å, 0.0 μB", "r²SCAN in the perfect crystal": "4 C at 1.77–1.80 Å, 2.0 μB", "binding_eV": {"r²SCAN": 2.85, "HSE06": 3.18}}, "0": {"r²SCAN at the core": "4 C at 1.81–1.85 Å, 1.0 μB", "r²SCAN in the perfect crystal": "4 C at 1.77–1.81 Å, 1.0 μB", "binding_eV": {"r²SCAN": 2.64, "HSE06": 2.75}}, "−1": {"r²SCAN at the core": "4 C at 1.77–1.83 Å, 0.0 μB", "r²SCAN in the perfect crystal": "4 C at 1.77 Å, 0.0 μB", "binding_eV": {"r²SCAN": 2.35, "HSE06": 2.38}}}, "charge_levels": {"about": "Transitions between the charges that count, in eV above the perfect crystal's valence edge, so with no shallow, hydrogen-like ones. HSE06 has only the charges that r²SCAN makes stable in or near its gap, at the core or in the crystal. The core's are given only within the window in which the clean core stays neutral, as judged by the clean array's bands and by opening a bond to trap two carriers. Here it's narrowed by a deeper trap, which separate runs found by relaxing a guest's charged form without the guest.", "r²SCAN": {"crystal's_gap": 4.38, "in_the_perfect_crystal": {"0/−1": 0.64}, "window": [0.07, 3.77], "at_the_core": {"+1/0": 0.18, "0/−1": 0.93}, "binding_eV_with_the_Fermi_level_at_the_window's_ends": [2.75, 2.35]}, "HSE06": {"crystal's_gap": 5.29, "in_the_perfect_crystal": {"+1/0": 0.08, "0/−1": 0.92}, "window": [0.07, 4.58], "at_the_core": {"+1/0": 0.51, "0/−1": 1.29}, "binding_eV_with_the_Fermi_level_at_the_window's_ends": [3.18, 2.38]}}, "by_place": {"about": "r²SCAN's binding at each unlike place that it relaxed, with the charge −1 there and in the perfect crystal.", "columns": ["x from the core's middle (Å)", "y", "the clean site's volume (% over the crystal's)", "nearest atoms", "binding (eV)"], "rows": [[-0.2, -1.8, 8.4, "4 C at 1.77–1.83 Å", 2.35], [-0.2, -1.8, 7.0, "4 C at 1.77–1.84 Å", 2.25], [1.3, 0.2, 9.7, "4 C at 1.79–1.83 Å", 1.83], [0.1, 0.8, 4.5, "5 C at 1.75–2.18 Å", 1.42], [2.1, 0.7, -2.7, "5 C at 1.79–2.14 Å", 1.14], [5.2, 6.4, 0.0, "4 C at 1.77 Å", 0.0, "between the dislocations"], [-0.6, 2.8, -6.0, "4 C at 1.77 Å", -0.72]]}, "structures_in_r²SCAN": {"about": "Of the main states. Atoms are given in Å from the guest, with z along the line, and at the core y normal to {111}. The crystal's nearest neighbours are 1.54 Å apart. A Löwdin charge depends on its basis, and suits only a comparison of the two places.", "clean_core": {"period_ang": 5.03, "in_5.03_ang_of_line": {"rings_of_3_4_5_or_7_atoms": {"5": 3}, "atoms_without_their_four_usual_neighbours": {}}, "shortest_and_longest_bonds_ang": {"C–C": [1.47, 1.71]}, "least_and_greatest_bond_angle_deg": [91, 125]}, "at_the_core": {"ang_from_the_core's_middle": 1.8, "side": "away from the extra half-plane (stretched)", "clean_site's_Voronoi_volume_percent_over_the_crystal's": 8.4, "clean_site's_neighbours": {"C": 4}, "electron's_potential_energy_at_the_clean_site_over_the_far_atoms'_eV": -0.22, "nearest_atoms": "4 C at 1.77–1.83 Å", "ang_off_its_site": 0.13, "host_atoms_that_moved_over_0.3_bonds": 0, "Lowdin_charge_e": 1.02, "moment_added_to_the_cell_muB": 0.0, "charge_correction_eV": 0.19, "atoms": ["Al 0.00 0.00 0.00", "C -0.97 0.51 1.39", "C 1.70 0.51 0.43", "C -0.06 -1.82 0.13", "C -0.98 0.56 -1.45", "C 2.25 -0.09 -0.89", "C -0.10 -0.04 -2.47", "C -1.04 2.02 1.08", "C 0.68 -2.21 -1.09", "C -0.07 -0.04 2.62", "C -2.34 -0.08 1.24", "C 1.48 0.44 -2.17", "C -1.54 -2.20 0.05", "C 1.66 2.02 0.64", "C 0.68 -2.20 1.43", "C -2.36 -0.07 -1.35"]}, "in_the_perfect_crystal": {"nearest_atoms": "4 C at 1.77 Å", "ang_off_its_site": 0.0, "host_atoms_that_moved_over_0.3_bonds": 0, "Lowdin_charge_e": 1.05, "moment_added_to_the_cell_muB": 0.0, "charge_correction_eV": 0.2, "atoms": ["Al 0.00 0.00 0.00", "C 0.84 -0.59 1.44", "C 0.84 -0.59 -1.44", "C -1.67 -0.59 0.00", "C 0.00 1.77 0.00", "C 0.02 -0.02 2.56", "C 0.02 -0.02 -2.56", "C -2.23 -0.02 1.27", "C -2.23 -0.02 -1.27", "C -0.73 2.11 1.27", "C -0.73 2.11 -1.27", "C 1.47 2.11 0.00", "C -1.50 -2.08 0.00", "C 2.22 -0.02 1.30", "C 2.22 -0.02 -1.30", "C 0.75 -2.09 1.30", "C 0.75 -2.09 -1.30"]}}, "run_times": ["r²SCAN relaxation of the host alone in the dipole's cell, with a search for lower electronic states, in our DFT code (576 atoms): 303 s on 8 vCPUs (AMD EPYC).", "a search of a defect's sites and shapes, with the learned potential PET-MAD, 2 runs (576 atoms): 275 to 749 s each on 16 vCPUs (AMD EPYC, Intel Xeon).", "r²SCAN relaxation of the defect in the dipole's cell, with a search for lower electronic states, in our DFT code, 12 runs (576 atoms): 14 to 44 s each on one H100.", "relaxations with a learned potential, and not DFT, 9 runs (576 atoms): 7 to 20 s each on one shared H100.", "r²SCAN relaxation of the host after the guest has left, in the dipole's cell, with a search for lower electronic states, in our DFT code (576 atoms): 14 s on one H100.", "HSE06 single point of the defect in the dipole's cell, with a search for lower electronic states, in our DFT code, 3 runs (576 atoms): 22 to 25 s each on one H100.", "HSE06 single point of the host alone in the dipole's cell, with a search for lower electronic states, in our DFT code (576 atoms): 27 s on one H200.", "r²SCAN relaxation of carriers that the clean core traps, in the dipole's cell, with a search for lower electronic states, in our DFT code, 2 runs (576 atoms): 332 to 744 s each on 8 vCPUs (AMD EPYC).", "dielectric-dependent r²SCAN hybrid single point of the defect in the dipole's cell, with a search for lower electronic states, in our DFT code (576 atoms): 28 s on one H100.", "dielectric-dependent r²SCAN hybrid single point of the host alone in the dipole's cell, with a search for lower electronic states, in our DFT code (576 atoms): 30 s on one H200.", "r²SCAN relaxation of the host alone in the perfect supercell, with a search for lower electronic states, in our DFT code (576 atoms): 261 s on 8 vCPUs (AMD EPYC).", "r²SCAN relaxation of the defect in the perfect supercell, with a search for lower electronic states, in our DFT code, 3 runs (576 atoms): 409 to 3,984 s each on 8 vCPUs (AMD EPYC).", "r²SCAN relaxation of the defect in the perfect supercell, with a search for lower electronic states, in our DFT code, 4 runs (576 atoms): 15 to 99 s each on one H100.", "HSE06 single point of the defect in the perfect supercell, with a search for lower electronic states, in our DFT code, 3 runs (576 atoms): 22 to 104 s each on one H100.", "HSE06 single point of the host alone in the perfect supercell, with a search for lower electronic states, in our DFT code (576 atoms): 25 s on one H200.", "dielectric-dependent r²SCAN hybrid single point of the defect in the perfect supercell, with a search for lower electronic states, in our DFT code (576 atoms): 28 s on one H100.", "dielectric-dependent r²SCAN hybrid single point of the host alone in the perfect supercell, with a search for lower electronic states, in our DFT code (576 atoms): 42 s on one H200."]}